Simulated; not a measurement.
{"formula": "La3Mg2In4", "space_group": "C2/m", "property": "orbital make-up of the electronic states", "method": {"name": "r²SCAN, with Löwdin's projections of the states", "program": "our DFT code", "known_error": "In our tests on 61 crystals, our DFT code and VASP agreed within 0.05 eV on a centre and 1 point on a share nine times in ten, but another choice of orbitals often changes a share by 10 to 60% of itself, and typically moves a centre by 0.1 eV, or by 0.3 for an early metal's d and 0.7 for a metal's p."}, "notes": ["Our DFT code projects the states on free atoms' orbitals, made orthogonal by Löwdin's method, and our own script averages over energy, so counts and shares are approximate.", "A shell's centre is the mean energy of the middle 80% of its filled states, over all its element's atoms, and its marks are the means around their 10% and 90% points. Its count includes its share of the bonds, so a formally empty shell has one too.", "Energies are from the Fermi level, and states are counted down to −12 eV, or −17 for La 5d, In 5s and In 5p. A shell may have gaps between its marks, so its centre is a mean and needn't be a level. Weight in a distant band can pull a mark far out, and the centre too.", "Densities of states are of both spins, and are converged to about 5%, except beside narrow peaks and in dips. Those at the Fermi level are averaged over about 0.1 eV, so beside a steep edge they take in its tail.", "The rest of the states lies in shells that aren't named, such as most elements' outer s, or in no orbital, as between the atoms. Most metals' empty p shells aren't projected on, so their neighbours' counts and shares take in part of that weight.", "The d shell of La is wide enough to take in part of the neighbours' states, so its weight in the filled states and at the Fermi level can be too high.", "The f shell of La is empty in the free atom, so its count is mixed in from other states, and its weight in the filled states and at the Fermi level depends much on the projection.", "These states are calculated without spin–orbit coupling, which would split In 5p."], "structure": {"cell": {"a": 11.788, "b": 4.976, "c": 9.543, "beta": 112.26}, "sites": [["La", "2a", 0, 0, 0], ["La", "4i", 0.3337, 0, 0.3316], ["Mg", "4i", 0.3892, 0, 0.7201], ["In", "4i", 0.0759, 0, 0.4105], ["In", "4i", 0.3047, 0, 0.9694]], "relaxed_in": "r²SCAN", "starting_structure": "a calculated one from the Alexandria database"}, "values": {"filled_shells": {"La 5d": {"electrons_per_atom": 2.3, "centre_eV": -1.54, "lower_mark_eV": -5.1, "upper_mark_eV": -0.2}, "La 4f": {"electrons_per_atom": 0.1, "centre_eV": -0.99, "lower_mark_eV": -3.2, "upper_mark_eV": -0.2}, "In 5s": {"electrons_per_atom": 1.2, "centre_eV": -5.51, "lower_mark_eV": -6.8, "upper_mark_eV": -2.9}, "In 5p": {"electrons_per_atom": 2.4, "centre_eV": -1.59, "lower_mark_eV": -4.4, "upper_mark_eV": -0.4}}, "states_at_the_fermi_level_per_eV_per_atom": 0.54, "mean_states_per_eV_per_atom_in_ranges_from_the_fermi_level": {"−1.5 to 0 eV": 0.8, "−0.3 to 0 eV": 0.65, "0 to 0.3 eV": 0.49, "0 to 1.5 eV": 0.55}, "shares_at_the_fermi_level_percent": {"La 5d": 58, "In 5p": 31, "La 4f": 4, "In 5s": 1, "the rest": 6}, "states_at_the_fermi_level_per_eV_per_atom_of_its_element": {"La 5d": 0.94, "La 4f": 0.07, "In 5s": 0.011, "In 5p": 0.37}}, "ground_state": {"method": "r²SCAN", "program": "our DFT code", "energy_above_hull_meV_per_atom": 22, "magnetic_order": "none"}, "notes_on_the_results": {"notes": ["Within 1.5 eV of the Fermi level the density of states, per eV and atom and averaged over about 0.1 eV, is highest (1.40) at the upper end of that range. Within 1.5 eV of the Fermi level it is lowest (0.28) at +0.70 eV."]}, "run_times": {"this_property": ["Our DFT code, r²SCAN single point with density of states (9 atoms, 8×8×8 k-mesh, 15×15×15 k-mesh for the density of states): 85 s on 16 vCPUs (AMD EPYC)."]}}